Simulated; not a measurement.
{"title": "Co-reactant's ligand exchange, on hydroxylated bixbyite In₂O₃(111), with 3.4 bridging OH per nm²: first SnCl₄ binds at O–H and loses Cl as HCl; and in this step H₂O replaces the grafted group's Cl with OH, releasing HCl", "sort": "co-reactant's ligand exchange", "process": "Steps of this sort occur in a co-reactant's half-cycle of atomic layer deposition. These molecules and this surface are one of many combinations that were calculated for comparison, and need not be a working process.", "equation": "O–SnCl₃* + H₂O → O–SnCl₂(OH)* + HCl", "notation": "A star marks what is bound to the surface. The atoms before a grafted atom count the surface's hydrogens that its ligands have taken, and it may be bonded to more.", "surface": "hydroxylated bixbyite In₂O₃(111), with 3.4 bridging OH per nm², carrying the product of O–H* + SnCl₄ → O–SnCl₃* + HCl. Its Sn atom is bonded to one O and one OH of the face's own", "molecules": ["SnCl₄, tin tetrachloride", "H₂O, water", "HCl, hydrogen chloride"], "series": [{"series": "on several surfaces: first SnCl₄ binds at X–H and loses Cl as HCl; and in this step H₂O replaces the grafted group's Cl with OH, releasing HCl", "what_changes": "the surface", "here": "hydroxylated bixbyite In₂O₃(111), with 3.4 bridging OH per nm²"}, {"series": "on hydroxylated bixbyite In₂O₃(111), with 3.4 bridging OH per nm²: first SnL₄ binds at O–H and loses L as HL; and in this step H₂O replaces the grafted group's L with OH, releasing HL", "what_changes": "the ligand L", "here": "Cl"}], "method": {"slab": "The slab was cut from the bulk crystal, with 3 trilayers, of which the lowest is held. Water was split on it, at places that were sought with the learned potential PET-MAD and ranked in r²SCAN+rVV10. Its back has the same ending, which is held too. The cell has r²SCAN+rVV10's own lattice constants. For this record DFT relaxed all but the 49 held atoms of the slab's 141 (In₄₈SnH₁₁O₇₈Cl₃), in a periodic cell of 14.32 by 14.32 Å at 120° (1.78 nm²) that is 27.5 Å high.", "dft": "Plane-wave PAW DFT in our DFT code, with a cutoff of 540 eV (around which the plane waves fade out), the Γ point alone, Gaussian smearing of 0.01 eV and a dipole correction. Each gas is one molecule in a box, at the same cutoff. Structures were converged on r²SCAN+rVV10's own forces, to 0.03 eV/Å unless a doubt says otherwise, by our optimiser, in which a learned potential only chooses the next point. Each energy is then a single point with a search for lower electronic states, magnetic ones included. The values in HSE06-D3(BJ), rev-vdW-DF2, RPBE and ωB97M-V are such single points on r²SCAN+rVV10's structures, and not those methods' own minima or saddles. RPBE has no dispersion term, so can put a state that dispersion binds, as it does a large adsorbed molecule, far too high.", "search": "Paths were searched with the potential PET-MAD (PET-MAD-S 1.6, learned from r²SCAN without spin), with D3(BJ) added. From 9 choices of reacting atoms it relaxed 206 poses with the bonds half made, tried to climb from 38 of them to saddles, and drove the bonds from 20 other starts, and found 15 paths, repeats included. The choices were of these sorts: at the grafted Sn, with the molecule's hydrogen going straight to the Cl; at the grafted Sn, with the molecule's proton passed on by an OH bonded to three In; at the grafted Sn, with the molecule's proton passed on by an OH bonded to one In and one Sn. A second learned potential made 153 further searches for saddles and relaxed 200 poses of the adsorbed gas. The path that is given began as the second potential's proposal. 5 of the lowest paths were then tried in DFT. The record gives one that runs downhill from the gas if there is one, and otherwise the lowest, preferring those without side reactions. A lower path, or another reaction altogether, may exist. Any barrier between the gas and the path's start wasn't searched for in DFT.", "zero_point_terms": "They are harmonic, from the vibrations of 10 atoms at and around the reacting bonds, with all the others held. Each is for r²SCAN+rVV10's own states, and needn't suit a method whose value is between others.", "warnings": "The optimiser's points go through the program's interface for dynamics, which can warn of a trajectory's energy whenever the search jumps to an unrelated structure. A real change of electronic state at a given structure shows against its single point, and is then listed as a doubt."}, "known_errors": ["This sort of step missed our check against measurements. Against 4 measured apparent activation energies, of silanes with silica's OH and of water with Al–CH₃, with zero-point terms added, r²SCAN+rVV10 was off by 0.27 eV on average (31% of their mean size), and too low in 2. On the same structures the error was 0.26 eV (30%) in HSE06-D3(BJ), 0.28 eV (33%) in rev-vdW-DF2, 0.48 eV (56%) in RPBE. Of 5 differences over 0.3 eV between those cases, r²SCAN+rVV10 had the right sign in 3, and was off by 0.45 eV (55%) on average. One reference was measured in supercritical CO₂, and one is our slope through two measured rates. No barrier of a metal precursor, or on a nitride, was checked. As a rough test of energies, one molecule's ligand exchanges in r²SCAN+rVV10 released this share of a whole cycle's measured heat, which includes the film's condensation: 72% for Al₂O₃.", "In 97 random steps of this kind, searched with one potential, a second search with twice the tries found a path more than 0.1 eV lower, or one with no barrier, in 16, where barriers averaged 0.9 eV. Three slower ones hadn't ended, and neither search can find a mechanism that wasn't among its routes.", "On our structures, mostly of non-metals, VASP's single points repeated 133 of r²SCAN+rVV10's barriers to 0.008 eV on average (1% of their mean size), and 159 reaction energies to 0.012 eV (1%). A finer k-mesh moved such values by under 0.01 eV on average (under 1%), and by 0.17 eV at most.", "Energies are electronic ones, extrapolated to no smearing, with no zero-point, thermal or entropy terms and no spin–orbit coupling. They hold for this slab and coverage, and the slab's size wasn't varied for this case."], "doubts": ["Some of these results are doubtful; see the notes after them."], "reacting_bonds": {"site_and_mechanism": "at the grafted Sn, with the molecule's hydrogen going straight to the Cl", "bonds_to_form": ["H143–Cl139", "Sn138–O142"], "bonds_to_break": ["O142–H143"], "bonds_free_to_break_or_stay": ["Sn138–Cl139"]}, "outcome": "No saddle was found. The path rose to a shallow minimum 0.65 eV above its start. So as far as it was followed, the step needs only the rise to the products apart. The rest of the way to the gas wasn't calculated.", "values": [{"quantity": "rise with no saddle", "definition": "The energy of the products apart less that of the adsorbed complex. r²SCAN+rVV10 found no saddle on the way. The other methods didn't test for one.", "eV": {"r²SCAN+rVV10": 1.65, "HSE06-D3(BJ)": 1.66, "rev-vdW-DF2": 1.46, "RPBE": 0.99, "ωB97M-V": 1.62}, "agreement": "The slab's 4 methods with dispersion span 0.20 eV, or 12% of r²SCAN+rVV10's value.", "zero_point_term_to_add_eV": {"r²SCAN+rVV10": -0.16}}, {"quantity": "adsorption energy", "definition": "The energy of the adsorbed complex less that of the reactants apart. It's negative where the gas binds, before it reacts. Only places near the reacting sites were searched.", "eV": {"r²SCAN+rVV10": -1.11, "HSE06-D3(BJ)": -1.02, "rev-vdW-DF2": -0.94, "RPBE": -0.46, "ωB97M-V": -1.06}, "agreement": "The slab's 4 methods with dispersion agree on the sign, and span 0.17 eV, or 15% of r²SCAN+rVV10's value. RPBE, without dispersion, has the same sign as r²SCAN+rVV10.", "zero_point_term_to_add_eV": {"r²SCAN+rVV10": 0.11}}, {"quantity": "reaction energy", "definition": "The energy of the products apart less that of the reactants apart. It's negative where the step releases energy. The surface after was relaxed from this path's end, and may not be in its lowest form.", "eV": {"r²SCAN+rVV10": 0.53, "HSE06-D3(BJ)": 0.63, "rev-vdW-DF2": 0.52, "RPBE": 0.52, "ωB97M-V": 0.56}, "agreement": "The slab's 4 methods with dispersion agree on the sign, and span 0.11 eV, or 21% of r²SCAN+rVV10's value. RPBE, without dispersion, has the same sign as r²SCAN+rVV10.", "zero_point_term_to_add_eV": {"r²SCAN+rVV10": -0.05}}, {"quantity": "reaction energy before anything leaves", "definition": "The energy of the path's end less that of the reactants apart.", "eV": {"r²SCAN+rVV10": 0.03, "HSE06-D3(BJ)": 0.13, "rev-vdW-DF2": 0.09, "RPBE": 0.38, "ωB97M-V": 0.2}, "agreement": "The slab's 4 methods with dispersion agree on the sign, and span 0.17 eV.", "zero_point_term_to_add_eV": {"r²SCAN+rVV10": -0.02}}, {"quantity": "desorption energy of what leaves", "definition": "The energy of the products apart less that of the path's end. It includes the surface's relaxation afterwards, and no barrier to it was searched for.", "eV": {"r²SCAN+rVV10": 0.5, "HSE06-D3(BJ)": 0.5, "rev-vdW-DF2": 0.43, "RPBE": 0.14, "ωB97M-V": 0.36}, "agreement": "The slab's 4 methods with dispersion agree on the sign, and span 0.14 eV, or 28% of r²SCAN+rVV10's value. RPBE, without dispersion, has the same sign as r²SCAN+rVV10.", "zero_point_term_to_add_eV": {"r²SCAN+rVV10": -0.03}}], "notes": ["A separate search over sites and conformers found no product of this equation alone that lies more than 0.05 eV below this path's."], "states": {"about": "All of these are r²SCAN+rVV10's, unless a key names another method. An atom's number is its place in the cell, and a bonded neighbour is any atom within about 1.3 times the sum of the covalent radii, which at a saddle can be a mere contact. Energies count from the surface before the step, with any arriving gas far away. Stiff vibrations are the harmonic ones above 1300 cm⁻¹, of the atoms around the reacting bonds alone. A slab's gap and edges are those of the whole thin slab at its k-points, surface states and underside included, so they aren't the material's own. Where a molecule has no bound empty level, its LUMO is a state of its box. The dipole is the whole cell's, and is positive where its positive end is on top.", "in_order": [{"state": "the surface before the step", "is": "a minimum", "lengths_Å": {"Sn138–Cl139": 2.37}, "stiff_vibrations_per_cm": [3759], "bonded_neighbours_Å": {"Sn138": "O128 1.99, O130 2.12, Cl140 2.32, Cl139 2.37, Cl141 2.41", "Cl139": "Sn138 2.37"}, "bader_charges_e": {"Sn138": 2.26, "Cl139": -0.59}, "gap_eV": {"r²SCAN+rVV10": 1.7, "HSE06-D3(BJ)": 2.68}, "band_edges_from_the_vacuum_eV": {"r²SCAN+rVV10": {"highest_filled": -6.77, "lowest_empty": -5.06}, "HSE06-D3(BJ)": {"highest_filled": -7.46, "lowest_empty": -4.78}}, "dipole_e_Å": -1.05}, {"state": "the arriving gas", "is": "a molecule of H₂O", "lengths_Å": {"O142–H143": 0.96}, "stiff_vibrations_per_cm": [1642, 3811, 3913], "bonded_neighbours_Å": {"O142": "H143 0.96, H144 0.96", "H143": "O142 0.96"}, "bader_charges_e": {"O142": -1.13, "H143": 0.57}, "homo_lumo_gap_eV": {"r²SCAN+rVV10": 7.22, "HSE06-D3(BJ)": 7.97}}, {"state": "the adsorbed complex", "is": "a minimum off the path, the lowest that was found with the gas whole, which may lie at another site", "energy_eV": -1.11, "lengths_Å": {"O142–H143": 0.99, "O142–In109": 2.28, "H143–O130": 1.68}, "stiff_vibrations_per_cm": [1651, 3167, 3605, 3828], "bonded_neighbours_Å": {"In109": "O118 2.11, O95 2.14, O84 2.18, O122 2.20, O142 2.28, O99 2.30", "O130": "H137 0.98, Sn138 2.14, In115 2.26", "O142": "H144 0.96, H143 0.99, In109 2.28", "H143": "O142 0.99"}, "bader_charges_e": {"In109": 1.97, "O130": -1.26, "O142": -1.23, "H143": 0.65, "sum over the atoms from the gas": 0.03}, "gap_eV": {"r²SCAN+rVV10": 1.74, "HSE06-D3(BJ)": 2.72}, "dipole_e_Å": -0.77, "other_bonds_since_the_reactants": "In109–O142 formed"}, {"state": "the path's start", "is": "a minimum", "energy_eV": -0.62, "lengths_Å": {"H143–Cl139": 2.8, "Sn138–O142": 2.32, "O142–H143": 0.97, "Sn138–Cl139": 2.45}}, {"state": "the path's end", "is": "a minimum", "energy_eV": 0.03, "lengths_Å": {"H143–Cl139": 1.42, "Sn138–O142": 2.04, "O142–H143": 1.4, "Sn138–Cl139": 4.14}, "stiff_vibrations_per_cm": [1397, 3764, 3791], "bonded_neighbours_Å": {"Sn138": "O128 1.98, O142 2.04, O130 2.09, Cl140 2.31, Cl141 2.42", "Cl139": "H143 1.42", "O142": "H144 0.97, Sn138 2.04", "H143": "Cl139 1.42"}, "bader_charges_e": {"Sn138": 2.35, "Cl139": -0.55, "O142": -1.19, "H143": 0.48}, "gap_eV": {"r²SCAN+rVV10": 1.72, "HSE06-D3(BJ)": 2.7}, "dipole_e_Å": -0.82}, {"state": "the surface after the step", "is": "a minimum", "lengths_Å": {"Sn138–O142": 1.99}, "stiff_vibrations_per_cm": [3711, 3792], "bonded_neighbours_Å": {"Sn138": "O128 1.98, O142 1.99, O130 2.10, Cl140 2.32, Cl141 2.44", "O142": "H144 0.96, Sn138 1.99"}, "bader_charges_e": {"Sn138": 2.35, "O142": -1.21}, "gap_eV": {"r²SCAN+rVV10": 1.7, "HSE06-D3(BJ)": 2.68}, "band_edges_from_the_vacuum_eV": {"r²SCAN+rVV10": {"highest_filled": -6.57, "lowest_empty": -4.87}, "HSE06-D3(BJ)": {"highest_filled": -7.26, "lowest_empty": -4.59}}, "dipole_e_Å": -0.86}, {"state": "the leaving gas", "is": "a molecule of HCl", "lengths_Å": {"H143–Cl139": 1.28}, "stiff_vibrations_per_cm": [2974], "bonded_neighbours_Å": {"Cl139": "H143 1.28", "H143": "Cl139 1.28"}, "bader_charges_e": {"Cl139": -0.29, "H143": 0.29}, "homo_lumo_gap_eV": {"r²SCAN+rVV10": 7.77, "HSE06-D3(BJ)": 8.29}}]}, "structures": {"about": "Positions in Å of the reacting groups and the atoms that hold them, with the vacuum along +z. The slab is periodic in its plane, so two bonded atoms may be printed a cell apart. The minima and saddles are r²SCAN+rVV10's.", "the path's start": "O128 5.58 11.43 15.37; O130 3.31 12.38 16.56; Sn138 5.06 11.52 17.31; Cl139 5.70 13.79 17.98; Cl140 3.92 9.44 17.50; Cl141 7.14 10.69 18.19; O142 4.26 11.64 19.49; H143 4.95 12.04 20.04; H144 4.16 10.72 19.76", "the path's end": "O128 5.58 11.39 15.38; O130 3.26 12.09 16.44; Sn138 5.02 11.36 17.28; Cl139 5.77 15.38 17.90; Cl140 4.14 9.36 18.02; Cl141 7.27 11.15 18.13; O142 4.73 12.86 18.62; H143 5.21 14.13 18.23; H144 5.28 12.70 19.39"}, "notes_on_the_results": {"doubts": ["In the adsorbed complex, from which the rise with no saddle counts, the gas is bonded to In109 and not to the reacting site. It binds there by 1.11 eV in r²SCAN+rVV10, so much of that value may be its release, and not the reaction's own barrier."]}, "run_times": ["search for the lowest product with the learned potential PET-MAD and D3(BJ), 2 runs (143 to 144 atoms): 500 to 830 s each on 16 vCPUs (AMD EPYC).", "first guesses at the step's saddles with the learned potential PET-MAD and D3(BJ), 2 runs (143 to 144 atoms): 537 to 558 s each on 16 vCPUs (AMD EPYC).", "relaxations with a learned potential, and not DFT, 3 runs (141 to 144 atoms): 39 to 46 s each on one shared H100.", "checks of the proposed structures with the learned potential PET-MAD and D3(BJ), 3 runs (143 to 144 atoms): 32 to 259 s each on 8 vCPUs (AMD EPYC, Intel Xeon).", "r²SCAN+rVV10 relaxation in our DFT code, with the learned potential PET-MAD choosing the steps, 14 runs (138 to 144 atoms): 46 to 470 s each on 16 vCPUs (AMD EPYC, Intel Xeon).", "r²SCAN+rVV10 single point in our DFT code, with a search for lower electronic states, 16 runs (138 to 144 atoms): 71 to 401 s each on 16 vCPUs (AMD EPYC, AMD EPYC 9755, Intel Xeon, Intel Xeon 6975P-C).", "r²SCAN+rVV10 relaxation of a molecule in our DFT code, with the learned potential PET-MAD choosing the steps, 3 runs (2 to 5 atoms): 12 to 25 s each on 8 vCPUs (AMD EPYC, Intel Xeon).", "r²SCAN+rVV10 single point of a molecule in our DFT code, with a search for lower electronic states, 3 runs (2 to 5 atoms): 15 to 26 s each on 8 vCPUs (AMD EPYC).", "search for the step's paths with the learned potential PET-MAD and D3(BJ) (144 atoms): 6,708 s on 16 vCPUs (AMD EPYC).", "searches for saddles and their ends with a learned potential, and not DFT, 3 runs (144 atoms): 26 to 496 s each on one shared H100.", "turning groups about their bonds, with no energies: 3 s on 4 vCPUs (AMD EPYC).", "r²SCAN+rVV10 search for saddles and their ends in our DFT code, with the learned potential PET-MAD choosing the steps (144 atoms): 4,883 s on 16 vCPUs (AMD EPYC).", "rev-vdW-DF2 single point of a molecule in our DFT code, with a search for lower electronic states, 2 runs (2 to 3 atoms): 11 to 24 s each on 8 vCPUs (AMD EPYC, Intel Xeon).", "RPBE single point of a molecule in our DFT code, with a search for lower electronic states, 2 runs (2 to 3 atoms): 6 to 7 s each on 8 vCPUs (AMD EPYC, AMD EPYC 9755).", "HSE06-D3(BJ) single point of a molecule in our DFT code, with a search for lower electronic states, 2 runs (2 to 3 atoms): 12 to 21 s each on 8 vCPUs (AMD EPYC, Intel Xeon).", "ωB97M-V single point of a molecule in our DFT code, with a search for lower electronic states, 2 runs (2 to 3 atoms): 34 to 60 s each on 8 vCPUs (AMD EPYC, Intel Xeon).", "rev-vdW-DF2 single point in our DFT code, with a search for lower electronic states (141 atoms): 114 s on 16 vCPUs (Intel Xeon).", "RPBE single point in our DFT code, with a search for lower electronic states (141 atoms): 73 s on 16 vCPUs (AMD EPYC).", "HSE06-D3(BJ) single point in our DFT code, with a search for lower electronic states (141 atoms): 20 s on one H100.", "ωB97M-V single point in our DFT code, with a search for lower electronic states (141 atoms): 39 s on one H100.", "rev-vdW-DF2 single points on 3 structures in our DFT code, with a search for lower electronic states (144 atoms): 1,414 s on 16 vCPUs (Intel Xeon).", "RPBE single points on 3 structures in our DFT code, with a search for lower electronic states (144 atoms): 215 s on 16 vCPUs (AMD EPYC).", "HSE06-D3(BJ) single points on 3 structures in our DFT code, with a search for lower electronic states (144 atoms): 58 s on one H100.", "ωB97M-V single points on 3 structures in our DFT code, with a search for lower electronic states (144 atoms): 113 s on one H100.", "r²SCAN+rVV10 force constants by finite differences in our DFT code, 4 runs (141 to 144 atoms): 553 to 1,781 s each on 16 vCPUs (AMD EPYC, Intel Xeon).", "r²SCAN+rVV10 force constants by finite differences in our DFT code, 2 runs (2 to 3 atoms): 35 s each on 8 vCPUs (AMD EPYC, AMD EPYC 9755)."]}